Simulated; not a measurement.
{"formula": "CePdSb", "space_group": "P6_3/mmc", "property": "band gap", "method": {"name": "HSE06, without phonons or spin–orbit coupling", "program": "dft", "known_error": "In our tests HSE06 closed several narrow gaps, of up to 0.3 eV, and an optical one of 0.75 eV. A zero can also be false where the real crystal has a lower symmetry."}, "notes": ["The run keeps the crystal's symmetry, so it could miss a gap that needs orbitals or charges to order.", "The remaining notes are on the crystal's structure and ground state.", "r²SCAN leaves the 4f electron of trivalent Ce at the Fermi level, which can make an insulator a metal. A partly filled 4f shell has several states in r²SCAN, and a calculation can end in one that is up to 0.1 eV per atom above the lowest.", "r²SCAN can choose the wrong magnetic order, or give one to a crystal that really has none."], "caution": "The crystal's structure or ground state is in some doubt; see the notes after the results.", "structure": {"cell": {"a": 4.608, "c": 8.114}, "sites": [["Ce", "2a", 0, 0, 0], ["Pd", "2c", "1/3", "2/3", 0.25], ["Sb", "2d", "1/3", "2/3", 0.75]], "relaxed_in": "r²SCAN", "starting_structure": "a calculated one from the Materials Project"}, "values": {"band_gap_eV": 0.0}, "ground_state": {"method": "r²SCAN", "program": "dft", "energy_above_hull_meV_per_atom": 0, "band_gap_eV": 0.07, "band_gap_with_spin_orbit_eV": 0.0, "magnetic_order": "antiferromagnetic", "kind_of_order_is_decided_in_this_method": false}, "notes_on_the_results": {"notes": ["The valence and conduction bands overlap, by at least 0.23 eV.", "The remaining notes are on the crystal's structure and ground state.", "The magnetic order is undecided, since the lowest states are too close to rank with confidence."]}, "run_times": {"this_property": ["HSE06 single point with band energies, 2 runs (12 atoms, 45 k-points, bands at 8 k-points, spin-polarised): 6.4 to 8.2 min each on 16 vCPUs (AMD EPYC).", "PBEsol+U single point, 2 runs (12 atoms, 8 k-points, spin-polarised): 21 to 28 s each on 4 vCPUs (AMD EPYC).", "PBEsol+U search for the lowest filling of the orbitals (12 atoms, 8 k-points, spin-polarised, light settings): 47 s on 4 vCPUs (AMD EPYC).", "Together these used 4.0 vCPU-hours."]}}